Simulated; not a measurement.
{"formula": "Y2S3", "space_group": "P2_1/m", "property": "the gap and the moments in a hybrid functional", "method": {"name": "a hybrid functional, starting from the crystal as relaxed in r²SCAN", "program": "dft", "settings": {"hybrid": "r2SCAN0"}, "run_in": "r²SCAN0", "as_run": ["The DFT code calculated the crystal as relaxed in r²SCAN, with no atom moved, in r²SCAN0, which has 25% exact exchange at every range, with the rest of exchange and correlation from r²SCAN."], "in_general": "Bands and any moments are made self-consistent in the hybrid from the ground state's magnetic order, with atoms held and without spin–orbit coupling. The less a crystal screens, the more exact exchange it needs. In our tests against 125 nonmagnetic solids' measured gaps, HSE06 was mostly nearer where PBE0 gave under 5 eV, which averaged 0.5 too wide. PBE0 was nearer above. Beyond 6.5 eV both fell short. The DFT code gives the levels and the moments, and our own scripts find the band edges among them."}, "notes": ["The DFT code calculated the crystal as relaxed in r²SCAN, with no atom moved, in r²SCAN0, which has 25% exact exchange at every range, with the rest of exchange and correlation from r²SCAN."], "structure": {"cell": {"a": 10.201, "b": 4.033, "c": 17.646, "beta": 98.63}, "sites": [["Y", "2e", 0.013, 0.25, 0.101], ["Y", "2e", 0.3112, 0.25, 0.4798], ["Y", "2e", 0.3126, 0.25, 0.7796], ["Y", "2e", 0.3757, 0.25, 0.0699], ["Y", "2e", 0.6702, 0.25, 0.7185], ["Y", "2e", 0.9513, 0.25, 0.3852], ["S", "2e", 0.1323, 0.25, 0.9687], ["S", "2e", 0.1816, 0.25, 0.3184], ["S", "2e", 0.2306, 0.25, 0.6273], ["S", "2e", 0.4484, 0.25, 0.9248], ["S", "2e", 0.4928, 0.25, 0.2319], ["S", "2e", 0.5491, 0.25, 0.5757], ["S", "2e", 0.7897, 0.25, 0.8687], ["S", "2e", 0.8619, 0.25, 0.2177], ["S", "2e", 0.8844, 0.25, 0.5327]], "relaxed_in": "r²SCAN", "starting_structure": "a measured one from the Crystallography Open Database"}, "values": {"band_gap_by_r²SCAN0_in_eV": 3.33}, "notes_on_the_results": {"notes": ["Band gap (r²SCAN0): 3.33 eV, direct, at Γ. r²SCAN's own gap is 1.87 eV, and direct."]}, "run_times": {"this_calculation": ["r²SCAN0 single point with band energies (30 atoms, 18 k-points, bands at 3 k-points): 40 s on 32 vCPUs (AMD EPYC)."]}}